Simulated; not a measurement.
{"formula": "In7Bi", "space_group": "I4/mmm", "property": "orbital make-up of the electronic states", "method": {"name": "r²SCAN, with Löwdin's projections of the states", "program": "our DFT code", "known_error": "In our tests on 61 crystals, our DFT code and VASP agreed within 0.05 eV on a centre and 1 point on a share nine times in ten, but another choice of orbitals often changes a share by 10 to 60% of itself, and typically moves a centre by 0.1 eV, or by 0.3 for an early metal's d and 0.7 for a metal's p."}, "notes": ["Our DFT code projects the states on free atoms' orbitals, made orthogonal by Löwdin's method, and our own script averages over energy, so counts and shares are approximate.", "A shell's centre is the mean energy of the middle 80% of its filled states, over all its element's atoms, and its marks are the means around their 10% and 90% points. Its count includes its share of the bonds, so a formally empty shell has one too.", "Energies are from the Fermi level, and states are counted down to −17 eV. A shell may have gaps between its marks, so its centre is a mean and needn't be a level. Weight in a distant band can pull a mark far out, and the centre too.", "Densities of states are of both spins, and are converged to about 5%, except beside narrow peaks and in dips. Those at the Fermi level are averaged over about 0.1 eV, so beside a steep edge they take in its tail.", "The rest of the states lies in shells that aren't named, such as most elements' outer s, or in no orbital, as between the atoms.", "These states are calculated without spin–orbit coupling, which would split Bi 6p and In 5p."], "caution": "The crystal's structure or ground state is in some doubt; see the notes after the results.", "structure": {"cell": {"a": 4.54, "c": 21.232}, "sites": [["In", "2a", 0, 0, 0], ["In", "4e", 0, 0, 0.2495], ["In", "8g", 0, 0.5, 0.1276], ["Bi", "2b", 0, 0, 0.5]], "relaxed_in": "r²SCAN", "starting_structure": "a calculated one from the Alexandria database"}, "values": {"filled_shells": {"In 5s": {"electrons_per_atom": 1.4, "centre_eV": -4.5, "lower_mark_eV": -8.0, "upper_mark_eV": -1.0}, "In 5p": {"electrons_per_atom": 1.7, "centre_eV": -3.56, "lower_mark_eV": null, "upper_mark_eV": -0.6}, "Bi 6s": {"electrons_per_atom": 1.8, "centre_eV": -10.66, "lower_mark_eV": -11.9, "upper_mark_eV": -4.3}, "Bi 6p": {"electrons_per_atom": 3.0, "centre_eV": -2.91, "lower_mark_eV": -6.6, "upper_mark_eV": -0.6}}, "states_at_the_fermi_level_per_eV_per_atom": 0.42, "mean_states_per_eV_per_atom_in_ranges_from_the_fermi_level": {"−1.5 to 0 eV": 0.46, "−0.3 to 0 eV": 0.43, "0 to 0.3 eV": 0.48, "0 to 1.5 eV": 0.47}, "shares_at_the_fermi_level_percent": {"In 5p": 58, "In 5s": 24, "Bi 6p": 14, "Bi 6s": 1, "the rest": 3}, "states_at_the_fermi_level_per_eV_per_atom_of_its_element": {"In 5s": 0.12, "In 5p": 0.28, "Bi 6s": 0.043, "Bi 6p": 0.47}}, "ground_state": {"method": "r²SCAN", "program": "our DFT code", "energy_above_hull_meV_per_atom": 65, "magnetic_order": "none"}, "notes_on_the_results": {"notes": ["Part of In 5p lies far down, among the s bands, which pull its lower mark down to −8.5 eV, so that isn't given as a value.", "Within 1.5 eV of the Fermi level the density of states, per eV and atom and averaged over about 0.1 eV, is highest (0.53) at −1.45 eV. Within 1.5 eV of the Fermi level it is lowest (0.40) at −0.70 eV.", "The remaining notes are on the crystal's structure and ground state.", "Started from a learned potential's guess instead, DFT relaxes the crystal into another form, with space group I4/mmm and 27.30 Å³ per atom, which is 9 meV per atom lower, and which the energy above the hull doesn't count."]}, "run_times": {"this_property": ["Our DFT code, r²SCAN single point with density of states (8 atoms, 8×8×8 k-mesh, 15×15×15 k-mesh for the density of states): 25 s on 16 vCPUs (AMD EPYC)."]}}